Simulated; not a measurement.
{"formula": "Y3MnO7", "space_group": "C222_1", "property": "band gap", "method": {"name": "HSE06, without phonons or spin–orbit coupling", "program": "dft", "known_error": "In our tests on 44 magnetic insulators of 3d metals, HSE06 missed the measured gap, mostly an edge of absorption, by 0.7 eV on average, and was usually too wide."}, "notes": ["The least direct gap is taken within one spin.", "HSE06 can hold up moments and open a false gap in a compound that is really a metal, as many with one d electron or a mixed valence are.", "Coordinates of k are in the reciprocal axes of the conventional cell.", "The remaining notes are on the crystal's structure and ground state.", "r²SCAN+U can choose the wrong magnetic order, or give one to a crystal that really has none."], "caution": "The crystal's structure or ground state is in some doubt; see the notes after the results.", "values": {"band_gap_eV": 1.62, "gap_type": "between opposite spins", "valence_top_at": "Γ", "conduction_bottom_at": "zone-boundary point k = (0, 1, 0)", "least_direct_gap_eV": 1.64, "least_direct_gap_at": "zone-boundary point k = (0, 1, 0)", "sizes_of_the_largest_moments_within_atomic_spheres_μB": {"Mn": 2.62, "O": 0.44}}, "structure": {"cell": {"a": 7.492, "b": 10.093, "c": 7.325}, "sites": [["Y", "4a", 0.0325, 0, 0], ["Y", "8c", 0.2286, 0.2727, 0.7555], ["Mn", "4a", 0.488, 0, 0], ["O", "4b", 0, 0.1347, 0.25], ["O", "4b", 0, 0.5637, 0.25], ["O", "4b", 0, 0.8623, 0.25], ["O", "8c", 0.1897, 0.3884, 0.0324], ["O", "8c", 0.1991, 0.3751, 0.4752]], "relaxed_in": "r²SCAN+U (U = 1.7 eV on Mn)", "starting_structure": "a calculated one from the Alexandria database"}, "ground_state": {"method": "r²SCAN+U", "program": "dft", "energy_above_hull_meV_per_atom": 83, "band_gap_eV": 0.42, "magnetic_order": "ferromagnetic", "kind_of_order_is_decided_in_this_method": false}, "notes_on_the_results": {"notes": ["The valence top is in the majority spin, and the conduction bottom in the other.", "The remaining notes are on the crystal's structure and ground state.", "The magnetic order is undecided, since the lowest states are too close to rank with confidence.", "The gap depends on the order: in r²SCAN+U and on the same k-points, another state, with opposed spins and no net moment, has a gap that is 0.22 eV wider."]}, "run_times": {"this_property": ["HSE06 single point with band energies (22 atoms, 36 k-points, bands at 5 k-points, spin-polarised): 2.9 min on 16 vCPUs (Intel Xeon)."]}}